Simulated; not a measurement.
{"formula": "NdSF", "space_group": "P4/nmm", "property": "point defect", "of": {"defect": "Br on S's site"}, "method": {"name": "HSE06 supercell at one k-point, with the atoms held where r²SCAN left them after a search in PBEsol, and corrected for its size", "program": "VASP 6.6.1, with our DFT code for the band gap and the permittivities, and pydefect 0.10.1 for the correction"}, "notes": ["Charges from +1 to −1 were calculated, in a supercell of 48 atoms whose images lie 10.5 Å apart. There, at one mean-value k-point, away from Γ, VASP relaxed ten defect structures with PBEsol, and then, with r²SCAN, the best at each charge that the defect held. A relaxation stops, often at its first step in the second functional, once it is predicted to gain under 4 meV more in the first or 8 meV in the second, and that gain is counted. One that runs out of steps may have up to 50 meV left. The size correction (after Kumagai and Oba) uses a static permittivity of 13.6 to 15.6 by axis.", "Only the nearest neighbours are listed, so longer bonds may be left out.", "A shallow level's depth isn't the hybrid's own, since the model takes its mass and permittivity from the study in r²SCAN.", "The remaining notes are on the crystal's structure and ground state.", "Nd is calculated as trivalent, with its 4f electrons held in the core, so their moment and levels are left out. Its PAW file is pslibrary's, regenerated with an added f projector that was set by agreement with VASP.", "The gap in r²SCAN is typically 20 to 30% too narrow, by our tests."], "caution": "Some of these results are doubtful; see the notes after them.", "structure": {"origin_choice": 2, "cell": {"a": 3.946, "c": 6.935}, "sites": [["Nd", "2c", 0.25, 0.25, 0.2281], ["S", "2c", 0.25, 0.25, 0.6487], ["F", "2a", 0.75, 0.25, 0]], "relaxed_in": "r²SCAN", "starting_structure": "a measured one from the Crystallography Open Database"}, "values": {"host_band_gap_eV": 2.16, "stable_charges": [1, 0], "further_charges_may_be_stable": true, "transition_levels": [{"charges": "+1/0", "above_valence_band_eV": 2.13, "below_conduction_band_eV": 0.02, "kind": "shallow donor"}]}, "ground_state": {"method": "r²SCAN", "program": "our DFT code", "energy_above_hull_meV_per_atom": 0, "magnetic_order_without_4f_moments": "none"}, "notes_on_the_results": {"notes": ["VASP then ran HSE06 on two of the defect's structures and on the perfect cell, with the atoms held. Those are the states that were stable in r²SCAN or might become so, and the hybrid hasn't tested any other charge. The valence-band top is the perfect cell's highest level, moved by r²SCAN's step from its k-point to the true top, and the gap of 2.2 eV is HSE06's by our DFT code. The 4f electrons of Nd are held in the core, so any band edge, level or trapping that they would bring is left out.", "As the Fermi level rises through the gap, the defect's charge goes from +1 to 0. (+1/0) is shallow: no deeper state of its electron was found, and a hydrogen-like model with a calculated band mass of 0.4 free-electron masses binds it by roughly 0.024 eV. No negative state was found to be stable in the gap.", "Counting from the valence-band top, the study from r²SCAN's energies, in the same gap, has (+1/0) shallow, about 0.024 eV from the conduction-band bottom by a hydrogen-like model.", "At a charge of +1, it has 5 Nd at 3.04 Å, 4 F at 3.13 Å and 4 S at 3.41 Å, where S had 5 Nd at 2.92 Å, 4 F at 3.14 Å and 4 S at 3.47 Å.", "In HSE06 some of the charge is in a band at a charge of 0, so that state is left out.", "At a charge of −1 the extra electrons spread widely from each of the search's usual starting structures that settled in PBEsol, whose conduction band lies too low. So four distorted starting structures were relaxed again at a k-point where that band lies 0.81 eV higher. None gave a settled structure with those electrons localised in the gap. A DX centre isn't ruled out.", "These further numbers aren't settled. A state at a charge of 0 isn't counted, since some of the charge is in a band. If it is counted, then by HSE06's own states, at +1 and 0, (+1/0) lies 0.44 eV inside the conduction band. The energy of so spread an electron depends on the cell. At its one k-point, the perfect crystal's lowest empty level lies 0.76 eV above the conduction-band bottom, and the electron gains up to 0.15 eV by exchange with itself."], "on_the_method": {"known_error": "Twenty donors' levels were 0.13 eV from measured ones on average, but the eight deeper than 0.1 eV were 0.3 off and the worst 1.2."}}, "run_times": {"this_property": ["Our DFT code, r²SCAN single point (6 atoms, 96 k-points): 5 s on 4 vCPUs (Intel Xeon).", "Our DFT code, HSE06 single point with band energies (6 atoms, 108 k-points, bands at 2 k-points): 45 s on 16 vCPUs (Intel Xeon).", "Our DFT code, r²SCAN single point with band energies (6 atoms, 216 k-points, bands at 4 k-points): 6 s on 4 vCPUs (Intel Xeon).", "Our DFT code, r²SCAN DFPT Γ-point phonons, permittivity and Born charges with their ground state (6 atoms, 128 k-points, 128-point k-mesh for the field's response in a reduced basis, 1,008-point k-mesh for the sum of the electric susceptibility): 4.0 min on 4 vCPUs (Intel Xeon).", "pydefect, finite-size charge corrections, 10 runs: 2 to 4 s each on 4 vCPUs, summing to 28 s.", "Its runs, timed or not, include those on the perfect crystal, and the semilocal search for the defect's structures."]}}